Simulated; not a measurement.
{"formula": "TbCu2Ge2", "space_group": "I4/mmm", "property": "electric field gradients and quadrupole couplings", "method": {"name": "r²SCAN", "program": "our DFT code", "known_error": "In our tests on 74 crystals, 83 quadrupole couplings of various elements lay typically 10% from the measured ones, and within 25% four times in five, though small ones can be far off."}, "notes": ["The gradients are for atoms at rest. Vzz is the tensor's principal value of largest size. A coupling is the size of eQVzz/h, for the isotope's tabulated quadrupole moment Q (Stone, IAEA, INDC(NDS)-0833, 2021).", "In our tests on five metals of lanthanides with 4f in the core, each relaxed in both codes, our DFT code's and VASP's gradients at atoms other than the lanthanide and Pt differed by up to a quarter, and small ones and their asymmetries by more.", "Any hyperfine field from the 4f moments of Tb is left out.", "The remaining notes are on the crystal's structure and ground state.", "Tb is calculated as trivalent, with its 4f electrons held in the core, so their moment and levels are left out. Its PAW file is pslibrary's, regenerated with an added f projector that was set by agreement with VASP."], "caution": "Some of these results are doubtful; see the notes after them.", "values": {"sites": {"Tb": {"Vzz_1e21_V_per_m2": null}, "Cu": {"Vzz_1e21_V_per_m2": -0.92, "asymmetry": 0.0, "Vzz_axis": "along c", "isotope": "63Cu", "quadrupole_coupling_size_MHz": 4.91, "highest_NQR_line_MHz": 2.46}, "Ge": {"Vzz_1e21_V_per_m2": 5.75, "asymmetry": 0.0, "isotope": "73Ge", "quadrupole_coupling_size_MHz": 27.3, "highest_NQR_line_MHz": 4.54}}}, "structure": {"cell": {"a": 4.04, "c": 10.219}, "sites": [["Tb", "2a", 0, 0, 0], ["Cu", "4d", 0, 0.5, 0.25], ["Ge", "4e", 0, 0, 0.3801]], "relaxed_in": "r²SCAN", "starting_structure": "a calculated one from the Materials Project"}, "ground_state": {"method": "r²SCAN", "program": "our DFT code", "energy_above_hull_meV_per_atom": 0, "magnetic_order_without_4f_moments": "none"}, "notes_on_the_results": {"notes": ["In 10²¹ V/m², Vzz comes out as +2.53 (asymmetry 0.00) at Tb. That isn't given as a value, since the 4f electrons are frozen as a round shell, which leaves out their own gradient.", "By Löwdin's projections, Cu's d orbitals hold 9.71 electrons, and dxy + dx²−y² − (dxz + dyz)/2 − dz² is +0.02, with z along the axis of Vzz. These counts move charge from anions to cations, so they compare only between sites with like neighbours, and to about 0.03 electron. A positive imbalance makes Vzz more positive, but uneven p orbitals, which aren't counted, often outweigh it.", "At Ge, a coarser mesh of k-points may change the gradient by up to a quarter, or by 0.04 × 10²¹ V/m² where it is small."]}, "run_times": {"this_property": ["Our DFT code, r²SCAN single point with electric field gradients, 2 runs (5 atoms): 17 s (2,304 k-points) and 31 s (4,800 k-points) on 4 vCPUs (AMD EPYC).", "Our DFT code, r²SCAN single point (5 atoms, 1,125 k-points): 10 s on 4 vCPUs (AMD EPYC).", "Together these used 3.9 vCPU-minutes."]}}